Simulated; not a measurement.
{"formula": "HgCd3Te4", "space_group": "P-4m2", "property": "lattice thermal conductivity", "of": {"temperature_K": 600}, "method": {"name": "the phonons' Boltzmann equation with three-phonon, four-phonon and isotope scattering, and wave-like tunnelling between branches, on forces from r²SCAN+rVV10", "program": "The DFT code, phono3py 4.13 and FourPhonon 1.3, with our own scripts for the force constants", "known_error": "In our tests near 300 K, some in PBEsol, crystals that were too anharmonic for this method or had imaginary modes came out at 0.3 to 4 times the measured value."}, "notes": ["Hg and Cd are ordered here on sites with like surroundings, over which a real sample may mix them at random. The conductivity is the ordered model's. Scattering by disorder is left out, so the disordered alloy's may be several times lower, above all where it mixes unlike masses.", "Wavevectors q are in the reciprocal axes of the conventional cell.", "The values leave out spin–orbit coupling.", "The remaining notes are on the crystal's structure and ground state.", "The ground state's two gaps alone don't show whether spin–orbit coupling has inverted the bands.", "Without spin–orbit coupling, a narrow gap in r²SCAN+rVV10 of a compound of Sb, Te, Hg or Tl can be too wide as well as too narrow.", "With spin–orbit coupling a gap in r²SCAN+rVV10 is usually too narrow, unless the bands are inverted, so it needn't be nearer the real one than the gap without."], "caution": "Some of these results are doubtful; see the notes after them.", "values": {"conductivity_W_per_m_K": null}, "structure": {"cell": {"a": 4.611, "c": 13.03}, "sites": [["Hg", "1a", 0, 0, 0], ["Cd", "1d", 0, 0, 0.5], ["Cd", "2f", 0.5, 0.5, 0.2501], ["Te", "2g", 0, 0.5, 0.1256], ["Te", "2g", 0, 0.5, 0.625]], "relaxed_in": "r²SCAN+rVV10", "starting_structure": "a calculated one from the Alexandria database"}, "ground_state": {"method": "r²SCAN+rVV10", "program": "dft", "energy_above_hull_meV_per_atom": 3, "magnetic_order": "none"}, "notes_on_the_results": {"notes": ["The conductivity isn't settled, since in displacements as large as thermal motion's at 600 K the cubic forces are 35.8% of the harmonic ones, and we trust force constants of the lattice at rest only up to 30%. The fitted force constants give no imaginary phonon.", "Its phonons' widths are on average 11.6% of their frequencies, where we trust this perturbation theory only up to 8%. Without four-phonon scattering, whose calculated rates are unsure once they are so high, the mean width would be 5.6%. The solution itself came to 0.50 W/(m K), as a mean over directions. That and the figures below may be far off, and count as no values. In our tests, crystals that were too anharmonic mostly came out at 0.4 to 0.9 times their measured conductivities, but CuI at 4 times. The force constants were fitted to the forces in 140 randomly displaced supercells, with Born charges found by perturbation theory with r²SCAN.", "By direction, the solution came to 0.54 W/(m K) in the plane of a and b, and 0.44 along c.", "The heat capacity is 1.19 MJ/(m³ K). In displacements as large as classical thermal motion's, the cubic forces are 36% of the harmonic ones. The strongest bonds set that figure, which says little of a loosely held atom. Over all the modes, most of which carry little heat, the phonons' widths are on average 11.6% of their frequencies, and would be 5.6% without four-phonon scattering. Four-phonon collisions make 43% of the scattering of those that carry the heat.", "Half of the heat is carried by phonons below 31 cm⁻¹, and nine tenths below 77, in a spectrum that reaches 163. Half is carried by free paths of over 6.4 nm, in modes that hold 1.2% of the heat capacity. Half is carried by phonons that are faster than 1.5 km/s, and half by those that live longer than 3.2 ps. These medians follow whichever modes still carry the heat, so more scattering can raise them.", "By frequency, in steps of 10 cm⁻¹ from zero, the shares of the heat are 19, 20, 11, 14, 10, 5, 8, 5 and 4%, with 5% above 90. By branch, counted from the lowest at each wavevector, the first 6 carry 19, 15, 8, 5, 6 and 3%, and the other 18 together 44%.", "These are the 8 modes with the largest shares of the heat on this mesh of 1,445 wavevectors, each with its number of equivalent wavevectors, its frequency, speed and lifetime, and their joint share: branch 2 at q = (1/17, 0, 0), ×4, 8 cm⁻¹, 1.8 km/s, 64 ps, 3.8%; branch 3 at q = (0, 0, 1/5), ×2, 15 cm⁻¹, 2.9 km/s, 34 ps, 3.3%; branch 1 at q = (1/17, 0, 0), ×4, 4 cm⁻¹, 1.0 km/s, 170 ps, 3.1%; branch 1 at q = (1/17, 1/17, 0), ×4, 8 cm⁻¹, 1.5 km/s, 64 ps, 2.5%; branch 2 at q = (1/17, 0, 1/5), ×8, 9 cm⁻¹, 1.4 km/s, 33 ps, 2.3%; branch 3 at q = (1/17, 0, 0), ×4, 14 cm⁻¹, 3.1 km/s, 13 ps, 2.2%; branch 1 at q = (1/17, 0, 1/5), ×8, 9 cm⁻¹, 1.5 km/s, 28 ps, 2.2%; branch 1 at q = (2/17, 1/17, 1/5), ×16, 13 cm⁻¹, 1.4 km/s, 20 ps, 1.9%. The modes nearest Γ also stand for the longer waves that the mesh misses, so their shares, and those of the lowest frequencies, depend on the mesh. The four-phonon rates are sampled at random, so the lifetime and share of a mode that is scattered mostly that way can be far off.", "It would be 105% higher without four-phonon scattering, the same with one isotope of each element, and 1% lower by relaxation times, which treat every collision as resisting the flow. The rise without four-phonon scattering is more than those collisions' share suggests, partly since it rests on modes with little other scattering, which are sampled coarsely. Tunnelling between modes gives 25% of it, or 0.13 W/(m K), which is left out of the shares of the heat above. Tunnelling isn't calculated again for any figure in grains, with one isotope or without four-phonon scattering. Our own correction for the longest sound waves, which phono3py's mesh samples poorly, gives 8% of the conductivity. In grains of 100 nm, whose walls scatter every phonon, it is 0.44 W/(m K), or 88% as much.", "At 600 K its phonons are strongly damped. Heat then also shifts their frequencies, which is left out, and can change the value by a third or more.", "Its harmonic spectrum, by frozen waves, leaves it unsettled whether any mode is imaginary."]}, "run_times": {"this_property": ["Drawing of randomly displaced supercells: 1 s on 4 vCPUs (Intel Xeon).", "r²SCAN+rVV10 single point, 144 runs: from 8 s (40 atoms, 4 k-points) to 34 s (40 atoms, 18 k-points) on 16 vCPUs (AMD EPYC), summing to 36 min.", "r²SCAN DFPT permittivity and Born charges with their ground state (8 atoms, 128 k-points, 128-point k-mesh for the density and further k-points of its own for the field's response): 31 s on 16 vCPUs (AMD EPYC).", "phono3py and FourPhonon, phonon Boltzmann transport with three-phonon scattering and randomly sampled four-phonon processes, after a fit of force constants to given forces (8 atoms, 1,445 three-phonon q-points): 2.7 min on 16 vCPUs (AMD EPYC).", "Together these used 10 vCPU-hours."]}}